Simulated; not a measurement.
{"formula": "Ba5V5O14", "space_group": "C2/m", "property": "relaxed structure and formation energy", "method": {"name": "r²SCAN+U (U = 1 eV on V)", "program": "dft", "known_error": "On oxides and halides with a U in our tests, it missed measured formation enthalpies by 0.03 eV per atom and volumes by 1% on average. Its competing phases and elements may have used one too. Put on one zero, their energies agreed within 0.13 meV per atom in nine of ten, but about one magnetic run in fifty ended in another state."}, "notes": ["A learned potential took the relaxation's first steps, and DFT finished it. No distortion of lower symmetry was looked for, except any that an order of spins or orbitals brings, so the crystal may be unstable against one.", "The hull is built from a list of measured and predicted phases of these elements, in the same method. Most of those were relaxed by a learned potential and then loosely by DFT, which in a few left the potential's cell as it was.", "The energies of the metals with a U, and of O₂, F₂ and Cl₂, each have a shift that is fitted to measured formation enthalpies.", "A label such as Ba1 counts that element's sites, in the structure's order.", "The formation energy is relative to bcc Ba, V's fitted energy and O₂'s fitted energy.", "In our tests on oxides, the gap in r²SCAN with a U missed measured ones by 0.5 eV on average, and was about as often too wide as too narrow.", "r²SCAN+U can choose the wrong magnetic order, or give one to a crystal that really has none.", "With a U, an order of the d orbitals can distort a crystal far more than it really does."], "caution": "Some of these results are doubtful; see the notes after them.", "values": {"formation_energy_eV_per_atom": -2.895, "energy_above_hull_meV_per_atom": 3, "band_gap_eV": 0.37, "gap_is_direct": false, "least_direct_gap_eV": 0.41, "density_g_per_cm3": 5.53, "volume_Å3_per_atom": 14.59, "magnetic_order": "ferromagnetic", "kind_of_order_is_decided_in_this_method": false, "net_moment_μB_per_formula_unit": 7.0, "dimensions_of_bonding": 3, "is_polar": false, "nearest_neighbours_Å": {"V–O": 1.69, "Ba–O": 2.62}, "neighbours": {"Ba1": "12 O (6 at 2.80, 4 at 3.34 and 2 at 3.35 Å)", "Ba2": "12 O (9 at 2.76 to 2.93 and 3 at 3.38 to 3.39 Å) [BaO₁₂ anticuboctahedron]", "Ba3": "10 O at 2.62 to 2.98 Å", "V1": "6 O (4 at 1.95 and 2 at 2.00 Å) [VO₆ octahedron, angles 84 to 96°]", "V2": "6 O at 2.02 to 2.12 Å [VO₆ octahedron, angles 80 to 95°]", "V3": "4 O (1 at 1.69, 2 at 1.75 and 1 at 1.76 Å) [VO₄ tetrahedron]", "O1 and O4": "2 V at 1.95 to 2.03 Å (79 to 80° apart) and 4 Ba at 2.62 to 2.93 Å", "O2 and O5": "2 V (1 at 1.75 to 1.76 and 1 at 2.11 to 2.12 Å) (165° apart) and 4 Ba (3 at 2.80 to 2.98 and 1 at 3.38 to 3.39 Å)", "O3": "1 V at 1.69 Å and 4 Ba (1 at 2.78, 2 at 3.34 and 1 at 3.35 Å)"}, "shortest_distances_of_other_pairs_Å": {"V–V": 2.56, "Ba–V": 3.39, "Ba–Ba": 3.74}, "lowest_mixture_of_other_formulas": [{"formula": "Ba3V2O8", "space_group": "R-3m", "share_of_atoms": 0.893, "formation_energy_eV_per_atom": -3.077, "structure_is_from": "the Materials Project"}, {"formula": "BaV10O15", "space_group": "Cmce", "share_of_atoms": 0.059, "formation_energy_eV_per_atom": -2.559, "structure_is_from": "the Materials Project"}, {"formula": "V", "share_of_atoms": 0.048}], "energy_above_that_mixture_meV_per_atom": 3}, "structure": {"cell": {"a": 10.06, "b": 5.773, "c": 12.056, "beta": 90.17}, "sites": [["Ba", "2a", 0, 0, 0], ["Ba", "4i", 0.3331, 0, 0.5701], ["Ba", "4i", 0.3337, 0, 0.2395], ["V", "2c", 0, 0, 0.5], ["V", "4i", 0.0019, 0, 0.2873], ["V", "4i", 0.3324, 0, 0.8689], ["O", "4i", 0.1545, 0, 0.3963], ["O", "4i", 0.1696, 0, 0.816], ["O", "4i", 0.3332, 0, 0.0091], ["O", "8j", 0.0761, 0.2268, 0.6016], ["O", "8j", 0.0861, 0.2554, 0.1839]], "relaxed_in": "r²SCAN+U (U = 1 eV on V)", "before_relaxation": {"source": "a calculated one from the Materials Project", "space_group": "P-3m1", "cell": {"a": 5.884, "c": 12.284}, "sites": [["Ba", "1a", 0, 0, 0], ["Ba", "2d", "1/3", "2/3", 0.2408], ["Ba", "2d", "1/3", "2/3", 0.5671], ["V", "1b", 0, 0, 0.5], ["V", "2c", 0, 0, 0.2859], ["V", "2d", "1/3", "2/3", 0.8701], ["O", "2d", "1/3", "2/3", 0.0102], ["O", "6i", 0.1526, 0.8474, 0.3967], ["O", "6i", 0.1702, 0.8298, 0.8181]]}}, "notes_on_the_results": {"notes": ["The crystal's structure is within 0.1 Å of space group P-3m1.", "The crystal's relaxation began in space group P-3m1 with 24 atoms in the primitive cell, and didn't keep that symmetry.", "Through its 12 O, Ba1 shares faces with 6 Ba and 2 V, edges with 6 Ba and 6 V, and corners with 6 Ba. Through its 12 O, Ba2 shares faces with 7 Ba and 7 V, and corners with 9 Ba and 3 V. Through its 10 O, Ba3 shares faces with 7 Ba and 3 V, edges with 3 V, and corners with 6 Ba and 4 V. Through its 6 O, V1 shares faces with 6 Ba and 2 V, and corners with 6 Ba. Through its 6 O, V2 shares faces with 7 Ba and 1 V, and corners with 3 Ba and 3 V (V–O–V 165°). Through its 4 O, V3 shares a face with 1 Ba, edges with 6 Ba, and corners with 1 Ba and 3 V (V–O–V 165°).", "Another structure of this formula, one from the Materials Project in space group C2, is level with the crystal, and has nearly the same volume.", "The lowest calculated mixture of competing phases rests on the fitted energy of V, with which that metal's compounds are usually off by 0.1 eV for each of its atoms, and seldom by over 0.3. Alloys and other metal-rich compounds of V are left out in r²SCAN+U, and one of them might lower the mixture.", "The magnetic order is undecided, since the lowest states are too close to rank with confidence.", "Occupations of the d shells' natural orbitals, out of 1 for each spin, with U = 1 eV on V: V1, majority 0.98, 0.43, 0.34, 0.33, 0.23 and minority 0.29, 0.28, 0.15 × 2, 0.11; V2, majority 0.87 × 2, 0.79, 0.21 × 2 and minority 0.18 × 2, 0.08, 0.07, 0.06; V3, majority 0.43, 0.42, 0.36, 0.34 × 2 and minority 0.33, 0.31 × 2, 0.25 × 2.", "The electrons with a U may settle in several states, and this is the lowest that a search found in this cell. The orbitals with a U have less symmetry than the starting structure, and the atoms were free to follow.", "The band gap is indirect, from the zone-boundary point k = (1, 0, −0.5) to a point near k = (1, 0.24, 0). Both edges of the gap belong to the majority spin. The least direct gap within one spin lies at the zone-boundary point k = (1, 0, 0). Here k is in the reciprocal axes of the conventional cell."]}, "run_times": {"relaxation_and_ground_state": ["r²SCAN+U single point, 2 runs (24 atoms, 36 k-points, spin-polarised): 48 s to 3.5 min each on 4 vCPUs (Intel Xeon 6975P-C).", "r²SCAN+U search for the lowest filling of the orbitals, 2 runs (24 atoms, 9 k-points, spin-polarised, light settings): 30 s to 7.3 min each on 4 vCPUs (Intel Xeon).", "r²SCAN+U search for the lowest filling of the orbitals (24 atoms, 9 k-points, spin-polarised, light settings): 2.6 min on 16 vCPUs (Intel Xeon).", "r²SCAN+U single point, 14 runs (24 atoms): from 15 s (32 k-points, spin-polarised) to 70 s (36 k-points, spin-polarised) on 4 vCPUs, summing to 8.1 min.", "r²SCAN+U single point, 21 runs (spin-polarised): from 9 s (24 atoms, 50 k-points, light settings) to 2.1 min (48 atoms, 36 k-points, light settings) on 16 vCPUs, summing to 11 min.", "r²SCAN+U relaxation (24 atoms, 75 k-points, spin-polarised, 15 steps): 2.1 min on 4 vCPUs (AMD EPYC 9R45).", "r²SCAN+U relaxation, 8 runs (spin-polarised): from 19 s (24 atoms, 120 k-points, 2 steps) to 6.3 min (48 atoms, 36 k-points, 15 steps) on 16 vCPUs, summing to 13 min.", "r²SCAN+U single point with band energies (24 atoms, 120 k-points, bands at 125 k-points, spin-polarised): 52 s on 16 vCPUs (Intel Xeon).", "r²SCAN+U single point with band energies (24 atoms, 120 k-points, bands at 40 k-points, spin-polarised): 4 s on one H100 GPU.", "Together these used 8.9 vCPU-hours and 4 s of an H100."]}}